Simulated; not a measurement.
{"formula": "ZnS", "space_group": "F-43m", "property": "point defect", "of": {"defect": "F on S's site"}, "method": {"name": "DD-RSH-CAM supercell at one k-point, with the atoms relaxed from where r²SCAN left them after a search in PBEsol, and corrected for its size, with r²SCAN's changes of energy in a larger supercell of 128 atoms", "program": "VASP 6.6.1, with our DFT code for the band gap and the permittivities, and pydefect 0.10.1 for the correction", "known_error": "Seventeen donors' levels were 0.19 eV from measured ones on average, but the six deeper than 0.1 eV were 0.4 off and the worst 1.7; those tests had no larger supercell and no relaxation in the hybrid."}, "notes": ["Charges from +1 to −1 were calculated, in a supercell of 54 atoms whose images lie 11.4 Å apart. There, at one mean-value k-point, away from Γ, VASP relaxed ten defect structures with PBEsol, and then, with r²SCAN, the best at each charge that the defect held. A relaxation stops, often at its first step in the second functional, once it is predicted to gain under 4 meV more in the first or 8 meV in the second, and that gain is counted. One that runs out of steps may have up to 50 meV left. The size correction (after Kumagai and Oba) uses a static permittivity of 8.5.", "Only the nearest neighbours are listed, so longer bonds may be left out.", "The remaining notes are on the crystal's structure and ground state.", "The gap in r²SCAN is typically 20 to 30% too narrow, by our tests."], "structure": {"cell": {"a": 5.39}, "sites": [["Zn", "4a", 0, 0, 0], ["S", "4c", 0.25, 0.25, 0.25]], "relaxed_in": "r²SCAN", "starting_structure": "a measured one from the Crystallography Open Database"}, "values": {"host_band_gap_eV": 4.09, "stable_charges": [1, -1], "transition_levels": [{"charges": "+1/-1", "above_valence_band_eV": 3.12, "below_conduction_band_eV": 0.96}]}, "ground_state": {"method": "r²SCAN", "program": "our DFT code", "energy_above_hull_meV_per_atom": 0, "magnetic_order": "none"}, "notes_on_the_results": {"notes": ["VASP then relaxed the perfect cell and four of the defect's structures in DD-RSH-CAM, on the same lattice. The perfect cell's atoms hardly moved. The valence-band top is the perfect cell's highest level, moved by r²SCAN's step from its k-point to the true top, and the gap of 4.1 eV is DD-RSH-CAM's by our DFT code. DD-RSH-CAM's share of exact exchange falls from 100% at short range to 18% at long range, which is the inverse of the crystal's electronic permittivity, and is half way between at 0.4 Å.", "With r²SCAN, VASP also relaxed the states that are stable or nearly so in a larger supercell, of 128 atoms whose images lie 15.2 Å apart, and corrected them likewise. That changed their energies by +0.02 eV at +1, +0.01 eV at 0 and −0.05 eV at −1. DD-RSH-CAM wasn't run in that cell, and its energies at those charges are given the same changes.", "As the Fermi level rises through the gap, the defect's charge goes from +1 to −1. (+1/−1) lies 3.12 eV above the valence-band top and 0.96 eV below the conduction-band bottom. It takes more than one electron at once (negative U), and there the charge 0 lies 0.26 eV higher.", "Counting from the valence-band top, the study from r²SCAN's energies, in HSE06's gap of 3.4 eV, has (+1/−1) at 2.55 eV. That puts (+1/−1) 0.82 eV below HSE06's conduction-band bottom.", "At a charge of +1, it has 2 Zn at 2.02 Å, where S had 4 Zn at 2.33 Å, and lies 0.4 Å off the site. At a charge of −1, it has 2 Zn at 1.94 Å, where S had 4 Zn at 2.33 Å, and lies 1.2 Å off the site.", "The defect's own relaxation in DD-RSH-CAM gained 0.04 eV at +1, 0.02 eV at 0 and 0.04 eV at −1.", "The following capture's numbers are only for information, and aren't settled, since one of its two states isn't counted as stable. At a charge of −1 the defect can capture a hole from the valence-band top, which frees 2.86 eV. The atoms then move, by 5.7 amu^½ Å in mass-weighted distance, and give 0.95 eV to phonons, so the emission peaks at 1.92 eV. Of that relaxation, 0.13 eV is the correction for the cell's size, mostly for the ions' polarisation beyond it. The motion and its forces are only those within the cell. By the forces that set off that motion, the phonons' mean energy is 27 meV, and so the Huang–Rhys factor is 36. That makes the band 0.37 eV wide at half its height in the cold, and 0.54 eV at 300 K. The two states' parabolas cross 0.97 eV up, which is the classical barrier to capture without light. Any error in DD-RSH-CAM's gap passes into these energies. This capture is at the level (0/−1), 2.86 eV above the valence-band top and 1.22 eV below the conduction-band bottom. That isn't among the levels above, since the state at a charge of 0 misses being stable by 0.26 eV where it comes nearest. In that state, with one unpaired electron and 49% of the atoms' spin on two Zn, it has 2 Zn at 2.03 Å, where S had 4 Zn at 2.33 Å, and lies 0.6 Å off the site."]}, "run_times": {"this_property": ["Our DFT code, r²SCAN DFPT permittivity and Born charges with their ground state (2 atoms, 7×7×7 k-mesh, 7×7×7 k-mesh for the density and further k-points of its own for the field's response): 6 s on 4 vCPUs (AMD EPYC).", "Our DFT code, RPA@r²SCAN dielectric matrix at one q-point with its ground state (2 atoms, 2×2×2 k-mesh, 351 empty bands, 150 eV screening cutoff): 2 s on 4 vCPUs (AMD EPYC).", "Our DFT code, DD-RSH-CAM single point (2 atoms, 6×6×6 k-mesh): 6 s on 16 vCPUs (AMD EPYC).", "Our DFT code, r²SCAN single point (2 atoms, 6×6×6 k-mesh): 4 s on 4 vCPUs (AMD EPYC).", "Our DFT code, HSE06 single point (2 atoms, 6×6×6 k-mesh): 4 s on 16 vCPUs (AMD EPYC).", "Our DFT code, r²SCAN single point with band energies (2 atoms, 432 k-points, bands at 4 k-points): 3 s on 4 vCPUs (AMD EPYC).", "Our DFT code, r²SCAN DFPT Γ-point phonons, permittivity and Born charges with their ground state (2 atoms, 7×7×7 k-mesh, 7×7×7 k-mesh for the density and further k-points of its own for the field's response): 7 s on 4 vCPUs (AMD EPYC).", "pydefect, finite-size charge corrections, 21 runs: 1 to 3 s each on 4 vCPUs, summing to 45 s.", "Its runs, timed or not, include those on the perfect crystal, and the semilocal search for the defect's structures."]}}